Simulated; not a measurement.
{"formula": "ZrVIr", "space_group": "Imma", "property": "Mössbauer parameters", "of": {"nucleus": "193Ir"}, "method": {"name": "r²SCAN", "program": "dft", "known_error": "These runs use's own PAW data, which differ from the ground state's."}, "notes": ["Spin–orbit coupling is left out, which can move the gradients at and beside Ir. In our tests it moved some heavy elements' by next to nothing, and Bi's in Bi₂Se₃ by over half."], "values": {"sites": {"Ir": {"isomer_shift_mm_per_s": 1.78, "quadrupole_splitting_mm_per_s": -1.75, "Vzz_1e21_V_per_m2": -10.6, "asymmetry": 0.66, "Vzz_axis": "towards a neighbouring Ir"}}}, "structure": {"cell": {"a": 4.991, "b": 5.457, "c": 7.23}, "sites": [["Zr", "4e", 0, 0.25, 0.6231], ["V", "4c", 0.25, 0.25, 0.25], ["Ir", "4a", 0, 0, 0]], "relaxed_in": "r²SCAN", "starting_structure": "a calculated one from the Alexandria database"}, "ground_state": {"method": "r²SCAN", "program": "dft", "energy_above_hull_meV_per_atom": 0, "magnetic_order": "none"}, "notes_on_the_results": {"notes": ["The parameters are for atoms at rest. Velocities are for the γ ray of 73 keV. The splitting has the sign of eQVzz, for the ground level's tabulated quadrupole moment Q of +751 mb (Stone, IAEA, INDC(NDS)-0833, 2021).", "By Löwdin's projections in the DFT code, Ir's d orbitals hold 7.92 electrons, and dxy + dx²−y² − (dxz + dyz)/2 − dz² is +0.08, with z along the axis of Vzz. These counts move charge from anions to cations, so they compare only between sites with like neighbours, and to about 0.03 electron. A positive imbalance makes Vzz more positive, but uneven p orbitals, which aren't counted, often outweigh it.", "The isomer shift is against Ir metal, from the density at the nucleus by a straight line that is fitted to the measured shifts of 7 sites. So few sites make the known error itself unsure, and five of them are complex ions, which we calculated in salts of our own choice."]}, "run_times": {"this_property": ["r²SCAN single point with electric field gradients (6 atoms, 4,320 k-points): 74 s on 4 vCPUs (Intel Xeon).", "r²SCAN single point with electric field gradients on a coarser k-mesh as a check (6 atoms, 1,944 k-points): 62 s on 4 vCPUs (Intel Xeon).", "r²SCAN single point (6 atoms, 10×10×10 k-mesh): 25 s on 4 vCPUs (AMD EPYC).", "Together these used 11 vCPU-minutes."]}}